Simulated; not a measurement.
{"formula": "Hf6MnCo5", "space_group": "Cmmm", "property": "magnetocrystalline anisotropy and orbital moments", "method": {"name": "r²SCAN with spin–orbit coupling, in the projected form, by second variation, summed by tetrahedra", "program": "dft", "known_error": "On 20 ferromagnetic metals in our tests, given their measured structures and orders, it had the measured easy direction for 16 and the anisotropy constant within a factor of two for 10, but another order can reverse its sign. r²SCAN has no unique form for spins that can tilt. On 60 random magnets with small cells, in the DFT code but with smearing, older PAW data and coarser k-meshes, the spin–orbit part in its multicollinear form, which we trust less, differed from the projected form's by a median of 21%, and had the other sign for 6. In the projected form, second variation came within 10% of self-consistent runs for 56 of the 58 of those that had both."}, "notes": ["The anisotropy field is 2K/M, the magnetic hardness is √(K/μ₀M²), and the bound on the energy product is for a coercivity as large as that field.", "With so heavy an element, second variation can be a third off a self-consistent result.", "The anisotropy is for 0 K, and includes the dipolar energy. We haven't tested the orbital moments against measurements.", "An element's sites are numbered as they come in the structure.", "The remaining notes are on the crystal's structure and ground state.", "r²SCAN puts the magnetic metals Cr, Fe and Co too low in energy beside many of their compounds, so one that has been made can seem unstable, most of all where that element is among its competing phases.", "r²SCAN can give a metal moments that are too large, or that the real one lacks, and can choose the wrong order."], "values": {"anisotropy_constant_MJ_per_m3": 0.76, "anisotropy_energy_meV_per_magnetic_atom": 0.18, "easy_axis": "c", "hard_axis": "b", "direction_is_clear_of_the_k_point_error": true, "anisotropy_field_T": 7.3, "magnetic_hardness_parameter": 3.73, "bound_on_the_energy_product_kJ_per_m3": 14, "spin_magnetisation_T": 0.26, "orbital_moments_μB": {"spins along c": {"Hf1": -0.012, "Hf2": -0.013, "Mn": 0.001, "Co1": 0.063, "Co2": 0.063, "Co3": 0.061}, "spins along a": {"Hf1": -0.017, "Hf2": -0.016, "Mn": 0.002, "Co1": 0.063, "Co2": 0.062, "Co3": 0.062}}}, "structure": {"cell": {"a": 4.478, "b": 13.427, "c": 6.306}, "sites": [["Hf", "4k", 0, 0, 0.2467], ["Hf", "8n", 0, 0.3346, 0.2482], ["Mn", "2b", 0.5, 0, 0], ["Co", "2c", 0.5, 0, 0.5], ["Co", "4i", 0, 0.1663, 0], ["Co", "4j", 0, 0.1667, 0.5]], "relaxed_in": "r²SCAN", "starting_structure": "a calculated one from the Alexandria database"}, "ground_state": {"method": "r²SCAN", "program": "dft", "energy_above_hull_meV_per_atom": 28, "magnetic_order": "ferromagnetic"}, "notes_on_the_results": {"notes": ["Spin–orbit coupling is added to the collinear state by second variation. In r²SCAN the spin moments within atomic spheres are Hf1 −0.17, Hf2 −0.18, Mn 0.27, Co1 1.32, Co2 1.37, Co3 1.36 μB.", "The easiest direction is c. Spins along a cost 0.180 meV per magnetic atom more, and along b, the hardest, 0.187. The barrier between the first two is K = 0.76 MJ/m³, to within about 0.18 from the k-points and how they are summed.", "In meV per magnetic atom, the energy along a less that along c is made of +0.130 from spin–orbit coupling in second variation with smearing, +0.051 from removing the smearing and +0.000 from the dipolar fields between the atoms (without a sample's shape). Half the change in each element's spin–orbit energy is Hf +0.117, Mn −0.008, Co −0.021. That splits what two elements cause together equally between them, and would add up to the first part if second order were exact.", "Orbital moments are means over a site's atoms, projected on orthogonalised (Löwdin) atomic orbitals, in second variation, and positive where parallel to the atom's spin.", "The dipolar part is summed over the spin density of the run without spin–orbit coupling. It leaves out each atom's field on itself, taking an atom to be all the points that lie nearest to it.", "In its projected form, r²SCAN sees the spin density only along the direction that is being tested, so a tilt of the spins away from that direction has no exchange field.", "The finest k-mesh has 8,100 points. The directions' energies are summed on it by tetrahedra, which have no smearing but converge more slowly with the k-mesh. The density, the spin and orbital moments and the elements' shares have a Gaussian smearing of 0.1 eV. The PAW data and the cutoff, of 561 eV, are the defaults of the DFT code."]}, "run_times": {"this_property": ["r²SCAN single point (12 atoms, 300 k-points, spin-polarised): 59 s on 8 vCPUs (Intel Xeon).", "NumPy and SciPy, dipolar sum over the spin density: 5 s on 8 vCPUs (Intel Xeon).", "r²SCAN single point with force-theorem magnetic anisotropy, continued from the converged state, 2 runs (12 atoms, 300 k-points, spin-polarised): 12 min (2,400-point k-mesh for the non-self-consistent bands) and 48 min (8,100-point k-mesh for the non-self-consistent bands) on 8 vCPUs (Intel Xeon).", "Together these used 8.1 vCPU-hours."]}}